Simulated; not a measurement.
{"material": "amorphous Sn₀.₈Al₀.₂O₁.₉ on 4H-SiC", "family": "amorphous insulators on GaN and silicon carbide", "design": {"channel": "4H-SiC", "host": "Sn", "guest": "Al", "share": 0.2, "nitrogen": 0}, "what": "one periodic stack of amorphous Sn₀.₈Al₀.₂O₁.₉ and 4H-SiC(0001), with two interfaces", "formula": "Al8Sn32C120H24O88Si120", "method": "Quenched from the melt with the learned potential PET-MAD, and partly relaxed in r²SCAN with the channel's inner planes held. The barriers use this stack's line-up, HSE06 edges for the channel, and dielectric-dependent PBE0 edges for the vibrating glass. The channel is two mirrored halves, whose backs are capped with hydrogen and face each other across a gap.", "check_against_measurements": {"summary": "Barriers for holes were compared with 18 photoemission values from three groups, mostly of simple oxides on GaN. A change of insulator within one group's values was 0.63 eV off, against 1.03 eV for predicting no change, but among the metal oxides alone it was hardly better than predicting no change. Barriers for electrons failed the same check (1.6 eV off, no better than no change), and oxynitrides, the interface's own dipole and the other properties are unchecked.", "properties": {"barrier for holes": {"bar": "missed, with an error in a change of 0.63 eV, where 0.5 was allowed and predicting no change gives 1.03", "least_change_taken_as_resolved": "0.65 eV"}}, "failed": {"barrier for electrons": "an error in a change of 1.63 eV, against a bar of 0.50 and 1.60 for predicting no change"}}, "known_limit": "Against 12 measured cases on GaN and SiC, ten of this method's conduction edges were within about 0.8 eV, as often high as low. MgO's was about 3 eV too low, and that of an oxide of Al and Ti 1.5 eV too high. So a change in the barrier for electrons between insulators was no better than predicting none.", "caveats": ["By our own rule, a cell is partly crystallised if its cations' strongest Bragg peak is over half a perfect crystal's. Glassy ones have 0.15 to 0.4 of it, and some lie between.", "The hybrid's gaps of these glasses can miss those of real films by about 2 eV either way. Silica's is 9.9 eV against a measured 8.9 (Afanas'ev and Stesmans, 2000), and MgO's barriers on GaN are 2.3 eV for holes and 0.1 for electrons, against a measured 1.2 and 2.8 (Supardan and colleagues, 2019)."], "quench_ps": 13.8, "partly_crystallised": false, "strongest_bragg_peak_of_the_cations": 0.279, "barriers_ev": {"electrons": -1.884, "holes": 2.2}, "r2scan_gap_at_one_k_point_ev": 0.954, "largest_force_left_ev_angstrom": 0.068, "structure_from_learned_potential": {"lattice_angstrom": [[9.228, 5.328, 0.0], [-9.228, 5.328, 0.0], [0.0, 0.0, 46.74]], "sites_fractional": [["Si", 0.0036, 0.5009, 0.5874], ["Si", 0.1715, 0.8389, 0.5867], ["Si", 0.0001, 0.9994, 0.5871], ["Si", 0.1668, 0.3338, 0.5872], ["Si", 0.3373, 0.6676, 0.5869], ["Si", 0.3395, 0.1695, 0.5866], ["Si", 0.5051, 0.4998, 0.5869], ["Si", 0.6679, 0.836, 0.5867], ["Si", 0.5012, 0.9998, 0.5851], ["Si", 0.6713, 0.3348, 0.5857], ["Si", 0.8389, 0.6704, 0.5869], ["Si", 0.8362, 0.1677, 0.5866], ["C", 0.1692, 0.6688, 0.574], ["C", 0.3365, 0.0022, 0.5724], ["C", 0.1694, 0.1673, 0.574], ["C", 0.3359, 0.4998, 0.5736], ["C", 0.5012, 0.8341, 0.5723], ["C", 0.5045, 0.3341, 0.5724], ["C", 0.6712, 0.6693, 0.5736], ["C", 0.8357, 0.0018, 0.573], ["C", 0.6688, 0.1669, 0.5728], ["C", 0.8373, 0.5027, 0.5734], ["C", 0.0033, 0.8349, 0.5729], ["C", 0.0017, 0.335, 0.5729], ["Si", 0.1669, 0.6669, 0.5331], ["Si", 0.3336, 0.0002, 0.5323], ["Si", 0.167, 0.1668, 0.5332], ["Si", 0.3337, 0.4998, 0.5331], ["Si", 0.5, 0.8332, 0.5324], ["Si", 0.5005, 0.3334, 0.5324], ["Si", 0.6676, 0.6672, 0.533], ["Si", 0.8338, 0.0003, 0.5328], ["Si", 0.6669, 0.1665, 0.5324], ["Si", 0.8341, 0.5008, 0.5327], ["Si", 0.0003, 0.8335, 0.5327], ["Si", 0.0004, 0.3337, 0.5327], ["C", 0.1667, 0.5, 0.5191], ["C", 0.3333, 0.8333, 0.5191], ["C", 0.1667, 1.0, 0.5191], ["C", 0.3333, 0.3333, 0.5191], ["C", 0.5, 0.6667, 0.5191], ["C", 0.5, 0.1667, 0.5191], ["C", 0.6667, 0.5, 0.5191], ["C", 0.8333, 0.8333, 0.5191], ["C", 0.6667, 1.0, 0.5191], ["C", 0.8333, 0.3333, 0.5191], ["C", 0.0, 0.6667, 0.5191], ["C", 0.0, 0.1667, 0.5191], ["Si", 0.1667, 0.5, 0.4786], ["Si", 0.3333, 0.8333, 0.4786], ["Si", 0.1667, 1.0, 0.4786], ["Si", 0.3333, 0.3333, 0.4786], ["Si", 0.5, 0.6667, 0.4786], ["Si", 0.5, 0.1667, 0.4786], ["Si", 0.6667, 0.5, 0.4786], ["Si", 0.8333, 0.8333, 0.4786], ["Si", 0.6667, 1.0, 0.4786], ["Si", 0.8333, 0.3333, 0.4786], ["Si", 0.0, 0.6667, 0.4786], ["Si", 0.0, 0.1667, 0.4786], ["C", 0.1667, 0.6667, 0.4651], ["C", 0.3333, 0.0, 0.4651], ["C", 0.1667, 0.1667, 0.4651], ["C", 0.3333, 0.5, 0.4651], ["C", 0.5, 0.8333, 0.4651], ["C", 0.5, 0.3333, 0.4651], ["C", 0.6667, 0.6667, 0.4651], ["C", 0.8333, 0.0, 0.4651], ["C", 0.6667, 0.1667, 0.4651], ["C", 0.8333, 0.5, 0.4651], ["C", 0.0, 0.8333, 0.4651], ["C", 0.0, 0.3333, 0.4651], ["Si", 0.1667, 0.6667, 0.4247], ["Si", 0.3333, 0.0, 0.4247], ["Si", 0.1667, 0.1667, 0.4247], ["Si", 0.3333, 0.5, 0.4247], ["Si", 0.5, 0.8333, 0.4247], ["Si", 0.5, 0.3333, 0.4247], ["Si", 0.6667, 0.6667, 0.4247], ["Si", 0.8333, 0.0, 0.4247], ["Si", 0.6667, 0.1667, 0.4247], ["Si", 0.8333, 0.5, 0.4247], ["Si", 0.0, 0.8333, 0.4247], ["Si", 0.0, 0.3333, 0.4247], ["C", 1.0, 0.5, 0.4114], ["C", 0.1667, 0.8333, 0.4114], ["C", 0.0, 0.0, 0.4114], ["C", 0.1667, 0.3333, 0.4114], ["C", 0.3333, 0.6667, 0.4114], ["C", 0.3333, 0.1667, 0.4114], ["C", 0.5, 0.5, 0.4114], ["C", 0.6667, 0.8333, 0.4114], ["C", 0.5, 1.0, 0.4114], ["C", 0.6667, 0.3333, 0.4114], ["C", 0.8333, 0.6667, 0.4114], ["C", 0.8333, 0.1667, 0.4114], ["Si", 1.0, 0.5, 0.3708], ["Si", 0.1667, 0.8333, 0.3708], ["Si", 0.0, 0.0, 0.3708], ["Si", 0.1667, 0.3333, 0.3708], ["Si", 0.3333, 0.6667, 0.3708], ["Si", 0.3333, 0.1667, 0.3708], ["Si", 0.5, 0.5, 0.3708], ["Si", 0.6667, 0.8333, 0.3708], ["Si", 0.5, 1.0, 0.3708], ["Si", 0.6667, 0.3333, 0.3708], ["Si", 0.8333, 0.6667, 0.3708], ["Si", 0.8333, 0.1667, 0.3708], ["C", 0.1667, 0.6667, 0.3573], ["C", 0.3333, 0.0, 0.3573], ["C", 0.1667, 0.1667, 0.3573], ["C", 0.3333, 0.5, 0.3573], ["C", 0.5, 0.8333, 0.3573], ["C", 0.5, 0.3333, 0.3573], ["C", 0.6667, 0.6667, 0.3573], ["C", 0.8333, 0.0, 0.3573], ["C", 0.6667, 0.1667, 0.3573], ["C", 0.8333, 0.5, 0.3573], ["C", 0.0, 0.8333, 0.3573], ["C", 0.0, 0.3333, 0.3573], ["H", 0.1667, 0.6667, 0.3344], ["H", 0.3333, 0.0, 0.3344], ["H", 0.1667, 0.1667, 0.3344], ["H", 0.3333, 0.5, 0.3344], ["H", 0.5, 0.8333, 0.3344], ["H", 0.5, 0.3333, 0.3344], ["H", 0.6667, 0.6667, 0.3344], ["H", 0.8333, 0.0, 0.3344], ["H", 0.6667, 0.1667, 0.3344], ["H", 0.8333, 0.5, 0.3344], ["H", 0.0, 0.8333, 0.3344], ["H", 0.0, 0.3333, 0.3344], ["Si", 0.9963, 0.4989, 0.9992], ["Si", 0.1664, 0.8347, 0.0007], ["Si", 0.998, 0.004, 0.9982], ["Si", 0.1697, 0.3354, 0.9981], ["Si", 0.3321, 0.6678, 0.0009], ["Si", 0.3297, 0.1661, 0.0014], ["Si", 0.4973, 0.5055, 0.9988], ["Si", 0.6639, 0.8324, 0.9988], ["Si", 0.4997, 0.002, 0.0013], ["Si", 0.6644, 0.3352, 0.0009], ["Si", 0.8358, 0.67, 0.9985], ["Si", 0.8316, 0.1667, 0.9986], ["C", 0.1624, 0.6655, 0.0135], ["C", 0.3323, 0.9999, 0.0144], ["C", 0.1636, 0.1676, 0.0134], ["C", 0.3313, 0.501, 0.0138], ["C", 0.4999, 0.8351, 0.0139], ["C", 0.4981, 0.3363, 0.0132], ["C", 0.6677, 0.6678, 0.0125], ["C", 0.8308, 0.0009, 0.0125], ["C", 0.6675, 0.169, 0.0135], ["C", 0.8323, 0.5015, 0.0133], ["C", 0.0004, 0.8376, 0.0127], ["C", 0.9997, 0.3333, 0.0119], ["Si", 0.1655, 0.6659, 0.0538], ["Si", 0.3329, 0.9996, 0.0543], ["Si", 0.1656, 0.1668, 0.0535], ["Si", 0.3328, 0.4997, 0.0537], ["Si", 0.5003, 0.8335, 0.0539], ["Si", 0.4998, 0.3345, 0.0536], ["Si", 0.6669, 0.6668, 0.0531], ["Si", 0.833, 0.0003, 0.0532], ["Si", 0.6673, 0.167, 0.0538], ["Si", 0.8333, 0.5005, 0.0536], ["Si", 1.0, 0.8344, 0.0533], ["Si", 0.0002, 0.3334, 0.053], ["C", 0.1667, 0.5, 0.0672], ["C", 0.3333, 0.8333, 0.0672], ["C", 0.1667, 1.0, 0.0672], ["C", 0.3333, 0.3333, 0.0672], ["C", 0.5, 0.6667, 0.0672], ["C", 0.5, 0.1667, 0.0672], ["C", 0.6667, 0.5, 0.0672], ["C", 0.8333, 0.8333, 0.0672], ["C", 0.6667, 1.0, 0.0672], ["C", 0.8333, 0.3333, 0.0672], ["C", 0.0, 0.6667, 0.0672], ["C", 0.0, 0.1667, 0.0672], ["Si", 0.1667, 0.5, 0.1077], ["Si", 0.3333, 0.8333, 0.1077], ["Si", 0.1667, 1.0, 0.1077], ["Si", 0.3333, 0.3333, 0.1077], ["Si", 0.5, 0.6667, 0.1077], ["Si", 0.5, 0.1667, 0.1077], ["Si", 0.6667, 0.5, 0.1077], ["Si", 0.8333, 0.8333, 0.1077], ["Si", 0.6667, 1.0, 0.1077], ["Si", 0.8333, 0.3333, 0.1077], ["Si", 0.0, 0.6667, 0.1077], ["Si", 0.0, 0.1667, 0.1077], ["C", 0.1667, 0.6667, 0.1212], ["C", 0.3333, 0.0, 0.1212], ["C", 0.1667, 0.1667, 0.1212], ["C", 0.3333, 0.5, 0.1212], ["C", 0.5, 0.8333, 0.1212], ["C", 0.5, 0.3333, 0.1212], ["C", 0.6667, 0.6667, 0.1212], ["C", 0.8333, 0.0, 0.1212], ["C", 0.6667, 0.1667, 0.1212], ["C", 0.8333, 0.5, 0.1212], ["C", 0.0, 0.8333, 0.1212], ["C", 0.0, 0.3333, 0.1212], ["Si", 0.1667, 0.6667, 0.1616], ["Si", 0.3333, 0.0, 0.1616], ["Si", 0.1667, 0.1667, 0.1616], ["Si", 0.3333, 0.5, 0.1616], ["Si", 0.5, 0.8333, 0.1616], ["Si", 0.5, 0.3333, 0.1616], ["Si", 0.6667, 0.6667, 0.1616], ["Si", 0.8333, 0.0, 0.1616], ["Si", 0.6667, 0.1667, 0.1616], ["Si", 0.8333, 0.5, 0.1616], ["Si", 0.0, 0.8333, 0.1616], ["Si", 0.0, 0.3333, 0.1616], ["C", 1.0, 0.5, 0.175], ["C", 0.1667, 0.8333, 0.175], ["C", 0.0, 0.0, 0.175], ["C", 0.1667, 0.3333, 0.175], ["C", 0.3333, 0.6667, 0.175], ["C", 0.3333, 0.1667, 0.175], ["C", 0.5, 0.5, 0.175], ["C", 0.6667, 0.8333, 0.175], ["C", 0.5, 1.0, 0.175], ["C", 0.6667, 0.3333, 0.175], ["C", 0.8333, 0.6667, 0.175], ["C", 0.8333, 0.1667, 0.175], ["Si", 1.0, 0.5, 0.2155], ["Si", 0.1667, 0.8333, 0.2155], ["Si", 0.0, 0.0, 0.2155], ["Si", 0.1667, 0.3333, 0.2155], ["Si", 0.3333, 0.6667, 0.2155], ["Si", 0.3333, 0.1667, 0.2155], ["Si", 0.5, 0.5, 0.2155], ["Si", 0.6667, 0.8333, 0.2155], ["Si", 0.5, 1.0, 0.2155], ["Si", 0.6667, 0.3333, 0.2155], ["Si", 0.8333, 0.6667, 0.2155], ["Si", 0.8333, 0.1667, 0.2155], ["C", 0.1667, 0.6667, 0.229], ["C", 0.3333, 0.0, 0.229], ["C", 0.1667, 0.1667, 0.229], ["C", 0.3333, 0.5, 0.229], ["C", 0.5, 0.8333, 0.229], ["C", 0.5, 0.3333, 0.229], ["C", 0.6667, 0.6667, 0.229], ["C", 0.8333, 0.0, 0.229], ["C", 0.6667, 0.1667, 0.229], ["C", 0.8333, 0.5, 0.229], ["C", 0.0, 0.8333, 0.229], ["C", 0.0, 0.3333, 0.229], ["H", 0.1667, 0.6667, 0.2519], ["H", 0.3333, 0.0, 0.2519], ["H", 0.1667, 0.1667, 0.2519], ["H", 0.3333, 0.5, 0.2519], ["H", 0.5, 0.8333, 0.2519], ["H", 0.5, 0.3333, 0.2519], ["H", 0.6667, 0.6667, 0.2519], ["H", 0.8333, 0.0, 0.2519], ["H", 0.6667, 0.1667, 0.2519], ["H", 0.8333, 0.5, 0.2519], ["H", 0.0, 0.8333, 0.2519], ["H", 0.0, 0.3333, 0.2519], ["Sn", 0.7806, 0.6135, 0.8877], ["O", 0.5225, 0.8195, 0.7828], ["O", 0.3385, 0.3826, 0.6674], ["Sn", 0.3587, 0.8369, 0.9416], ["O", 0.6057, 0.5847, 0.7773], ["O", 0.1965, 0.5448, 0.6769], ["O", 0.8706, 0.6834, 0.7435], ["O", 0.4973, 0.9992, 0.6213], ["O", 0.682, 0.3685, 0.7483], ["Sn", 0.4982, 0.6589, 0.7524], ["O", 0.4716, 0.5579, 0.8289], ["O", 0.0272, 0.2147, 0.8512], ["Sn", 0.1139, 0.4973, 0.7691], ["Sn", 0.8914, 0.1719, 0.8168], ["Sn", 0.1183, 0.3528, 0.887], ["Sn", 0.7736, 0.5382, 0.7746], ["O", 0.3053, 0.3658, 0.8687], ["O", 0.6861, 0.3377, 0.6212], ["O", 0.938, 0.2731, 0.9133], ["Al", 0.0947, 0.8176, 0.8739], ["Sn", 0.402, 0.6864, 0.8161], ["O", 0.6587, 0.326, 0.9655], ["Sn", 0.6874, 0.1764, 0.6484], ["O", 0.8484, 0.3358, 0.8389], ["O", 0.7573, 0.7497, 0.8596], ["O", 0.0989, 0.1599, 0.9024], ["O", 0.6454, 0.4069, 0.8094], ["O", 0.6229, 0.6231, 0.9088], ["O", 0.1834, 0.8675, 0.6215], ["O", 0.8529, 0.6767, 0.964], ["O", 0.146, 0.679, 0.7457], ["O", 0.4761, 0.5123, 0.7242], ["O", 0.8347, 0.1743, 0.6215], ["Sn", 0.8117, 0.3281, 0.9359], ["O", 0.9924, 0.009, 0.9634], ["O", 0.1554, 0.3264, 0.6217], ["O", 0.3237, 0.5426, 0.778], ["O", 0.4468, 0.7489, 0.8587], ["O", 0.6579, 0.8406, 0.6209], ["Sn", 0.1509, 0.0736, 0.7018], ["O", 0.7645, 0.9612, 0.8344], ["O", 0.9558, 0.6506, 0.8577], ["O", 0.0721, 0.1265, 0.7373], ["O", 0.1738, 0.829, 0.9652], ["O", 0.8312, 0.1706, 0.9627], ["O", 0.369, 0.698, 0.7181], ["O", 0.634, 0.0322, 0.8831], ["Sn", 0.0166, 0.5393, 0.8328], ["O", 0.0711, 0.3048, 0.7906], ["Sn", 0.4551, 0.0369, 0.8752], ["Al", 0.3011, 0.6718, 0.8892], ["O", 0.6798, 0.4712, 0.6706], ["Sn", 0.1863, 0.1567, 0.8558], ["O", 0.9108, 0.7242, 0.8003], ["O", 0.7734, 0.9137, 0.9118], ["O", 0.4939, 0.046, 0.7423], ["O", 0.0631, 0.3974, 0.7325], ["O", 0.9654, 0.0331, 0.7999], ["Sn", 0.0672, 0.8105, 0.756], ["O", 0.2767, 0.5036, 0.9122], ["O", 0.3612, 0.1697, 0.6213], ["O", 0.6583, 0.8302, 0.9645], ["Sn", 0.3825, 0.548, 0.6922], ["Sn", 0.0672, 0.3588, 0.6552], ["O", 0.4851, 0.5167, 0.9645], ["O", 0.3714, 0.2885, 0.767], ["Sn", 0.74, 0.9127, 0.6963], ["O", 0.3683, 0.0004, 0.9175], ["O", 0.0177, 0.6919, 0.6713], ["Sn", 0.4965, 0.8208, 0.6463], ["Sn", 0.2102, 0.7345, 0.701], ["Al", 0.6232, 0.7594, 0.9302], ["Sn", 0.661, 0.8731, 0.8719], ["O", 0.4962, 0.0095, 0.9662], ["O", 0.5198, 0.4926, 0.6207], ["O", 0.9802, 0.4953, 0.9634], ["O", 0.1452, 0.5328, 0.8665], ["O", 0.8018, 0.0994, 0.7214], ["O", 0.8592, 0.5141, 0.9148], ["O", 0.269, 0.8417, 0.8695], ["Sn", 0.6477, 0.0134, 0.7568], ["O", 0.9859, 0.9859, 0.6216], ["O", 0.504, 0.1645, 0.6633], ["O", 0.1579, 0.8909, 0.7163], ["O", 0.5399, 0.1383, 0.8391], ["O", 0.1993, 0.6468, 0.8101], ["O", 0.3463, 0.8611, 0.6677], ["Sn", 0.4601, 0.4136, 0.8023], ["O", 0.63, 0.4208, 0.8682], ["O", 0.3594, 0.2061, 0.7084], ["O", 0.9838, 0.7911, 0.9047], ["O", 0.1826, 0.3373, 0.9634], ["Al", 0.6673, 0.3172, 0.8394], ["O", 0.6297, 0.2363, 0.913], ["Sn", 0.0098, 0.6825, 0.9385], ["O", 0.8697, 0.3398, 0.668], ["Al", 0.4517, 0.3551, 0.8843], ["O", 0.8624, 0.6757, 0.6228], ["O", 0.3211, 0.1583, 0.9671], ["O", 0.3426, 0.6717, 0.6215], ["Al", 0.9897, 0.2242, 0.7211], ["O", 0.0519, 0.215, 0.6858], ["O", 0.417, 0.3361, 0.9214], ["Sn", 0.936, 0.0905, 0.9311], ["Sn", 0.0072, 0.856, 0.6489], ["O", 0.1864, 0.6973, 0.9173], ["O", 0.1948, 0.0182, 0.6641], ["O", 0.7576, 0.1528, 0.7861], ["Sn", 0.49, 0.3482, 0.6514], ["O", 0.6617, 0.8456, 0.7363], ["O", 0.359, 0.1625, 0.8754], ["O", 0.0017, 0.496, 0.6228], ["O", 0.9231, 0.9138, 0.685], ["Al", 0.3369, 0.4294, 0.9403], ["Sn", 0.4836, 0.2273, 0.7403], ["Sn", 0.1548, 0.1594, 0.7791], ["O", 0.5646, 0.7279, 0.6759], ["Al", 0.3409, 0.0086, 0.6457], ["O", 0.6579, 0.9991, 0.6687], ["Sn", 0.8841, 0.8562, 0.8253], ["Sn", 0.4683, 0.1919, 0.939], ["O", 0.9429, 0.4985, 0.7898], ["Sn", 0.8594, 0.5162, 0.651], ["O", 0.069, 0.9415, 0.8512], ["O", 0.3336, 0.6737, 0.9665], ["O", 0.2753, 0.2267, 0.8168], ["O", 0.1887, 0.9909, 0.7753], ["O", 0.4724, 0.7767, 0.9145]]}, "structure_after_r2scan": {"lattice_angstrom": [[9.228, 5.328, 0.0], [-9.228, 5.328, 0.0], [0.0, 0.0, 46.74]], "sites_fractional": [["Si", 0.0011, 0.4989, 0.5872], ["Si", 0.1693, 0.8372, 0.5865], ["Si", 0.9979, 0.9979, 0.587], ["Si", 0.1655, 0.3325, 0.587], ["Si", 0.3345, 0.6653, 0.5867], ["Si", 0.3368, 0.1676, 0.5864], ["Si", 0.5024, 0.4985, 0.5868], ["Si", 0.6658, 0.8342, 0.5867], ["Si", 0.4992, 0.9982, 0.5848], ["Si", 0.6686, 0.3333, 0.5855], ["Si", 0.8364, 0.6683, 0.5864], ["Si", 0.8352, 0.1667, 0.5866], ["C", 0.1668, 0.6671, 0.5741], ["C", 0.3348, 0.0007, 0.5725], ["C", 0.1675, 0.1658, 0.5741], ["C", 0.3341, 0.4985, 0.5736], ["C", 0.4992, 0.8326, 0.5724], ["C", 0.5022, 0.3328, 0.5726], ["C", 0.669, 0.6679, 0.5737], ["C", 0.8337, 0.0006, 0.5732], ["C", 0.6674, 0.1656, 0.5732], ["C", 0.8351, 0.5008, 0.5735], ["C", 0.0013, 0.8334, 0.5729], ["C", 0.0003, 0.3336, 0.5731], ["Si", 0.1665, 0.6665, 0.533], ["Si", 0.3334, 1.0, 0.5322], ["Si", 0.1668, 0.1665, 0.5331], ["Si", 0.3334, 0.4995, 0.5329], ["Si", 0.4997, 0.833, 0.5323], ["Si", 0.5002, 0.3331, 0.5324], ["Si", 0.6673, 0.667, 0.5329], ["Si", 0.8335, 0.0002, 0.5327], ["Si", 0.6667, 0.1662, 0.5324], ["Si", 0.8338, 0.5004, 0.5326], ["Si", 0.0, 0.8333, 0.5326], ["Si", 0.0001, 0.3334, 0.5327], ["C", 0.1667, 0.5, 0.5191], ["C", 0.3333, 0.8333, 0.5191], ["C", 0.1667, 1.0, 0.5191], ["C", 0.3333, 0.3333, 0.5191], ["C", 0.5, 0.6667, 0.5191], ["C", 0.5, 0.1667, 0.5191], ["C", 0.6667, 0.5, 0.5191], ["C", 0.8333, 0.8333, 0.5191], ["C", 0.6667, 1.0, 0.5191], ["C", 0.8333, 0.3333, 0.5191], ["C", 0.0, 0.6667, 0.5191], ["C", 0.0, 0.1667, 0.5191], ["Si", 0.1667, 0.5, 0.4786], ["Si", 0.3333, 0.8333, 0.4786], ["Si", 0.1667, 1.0, 0.4786], ["Si", 0.3333, 0.3333, 0.4786], ["Si", 0.5, 0.6667, 0.4786], ["Si", 0.5, 0.1667, 0.4786], ["Si", 0.6667, 0.5, 0.4786], ["Si", 0.8333, 0.8333, 0.4786], ["Si", 0.6667, 1.0, 0.4786], ["Si", 0.8333, 0.3333, 0.4786], ["Si", 0.0, 0.6667, 0.4786], ["Si", 0.0, 0.1667, 0.4786], ["C", 0.1667, 0.6667, 0.4651], ["C", 0.3333, 0.0, 0.4651], ["C", 0.1667, 0.1667, 0.4651], ["C", 0.3333, 0.5, 0.4651], ["C", 0.5, 0.8333, 0.4651], ["C", 0.5, 0.3333, 0.4651], ["C", 0.6667, 0.6667, 0.4651], ["C", 0.8333, 0.0, 0.4651], ["C", 0.6667, 0.1667, 0.4651], ["C", 0.8333, 0.5, 0.4651], ["C", 0.0, 0.8333, 0.4651], ["C", 0.0, 0.3333, 0.4651], ["Si", 0.1667, 0.6667, 0.4247], ["Si", 0.3333, 0.0, 0.4247], ["Si", 0.1667, 0.1667, 0.4247], ["Si", 0.3333, 0.5, 0.4247], ["Si", 0.5, 0.8333, 0.4247], ["Si", 0.5, 0.3333, 0.4247], ["Si", 0.6667, 0.6667, 0.4247], ["Si", 0.8333, 0.0, 0.4247], ["Si", 0.6667, 0.1667, 0.4247], ["Si", 0.8333, 0.5, 0.4247], ["Si", 0.0, 0.8333, 0.4247], ["Si", 0.0, 0.3333, 0.4247], ["C", 1.0, 0.5, 0.4114], ["C", 0.1667, 0.8333, 0.4114], ["C", 0.0, 0.0, 0.4114], ["C", 0.1667, 0.3333, 0.4114], ["C", 0.3333, 0.6667, 0.4114], ["C", 0.3333, 0.1667, 0.4114], ["C", 0.5, 0.5, 0.4114], ["C", 0.6667, 0.8333, 0.4114], ["C", 0.5, 1.0, 0.4114], ["C", 0.6667, 0.3333, 0.4114], ["C", 0.8333, 0.6667, 0.4114], ["C", 0.8333, 0.1667, 0.4114], ["Si", 1.0, 0.5, 0.3708], ["Si", 0.1667, 0.8333, 0.3708], ["Si", 0.0, 0.0, 0.3708], ["Si", 0.1667, 0.3333, 0.3708], ["Si", 0.3333, 0.6667, 0.3708], ["Si", 0.3333, 0.1667, 0.3708], ["Si", 0.5, 0.5, 0.3708], ["Si", 0.6667, 0.8333, 0.3708], ["Si", 0.5, 1.0, 0.3708], ["Si", 0.6667, 0.3333, 0.3708], ["Si", 0.8333, 0.6667, 0.3708], ["Si", 0.8333, 0.1667, 0.3708], ["C", 0.1667, 0.6667, 0.3573], ["C", 0.3333, 0.0, 0.3573], ["C", 0.1667, 0.1667, 0.3573], ["C", 0.3333, 0.5, 0.3573], ["C", 0.5, 0.8333, 0.3573], ["C", 0.5, 0.3333, 0.3573], ["C", 0.6667, 0.6667, 0.3573], ["C", 0.8333, 0.0, 0.3573], ["C", 0.6667, 0.1667, 0.3573], ["C", 0.8333, 0.5, 0.3573], ["C", 0.0, 0.8333, 0.3573], ["C", 0.0, 0.3333, 0.3573], ["H", 0.1667, 0.6667, 0.3344], ["H", 0.3333, 0.0, 0.3344], ["H", 0.1667, 0.1667, 0.3344], ["H", 0.3333, 0.5, 0.3344], ["H", 0.5, 0.8333, 0.3344], ["H", 0.5, 0.3333, 0.3344], ["H", 0.6667, 0.6667, 0.3344], ["H", 0.8333, 0.0, 0.3344], ["H", 0.6667, 0.1667, 0.3344], ["H", 0.8333, 0.5, 0.3344], ["H", 0.0, 0.8333, 0.3344], ["H", 0.0, 0.3333, 0.3344], ["Si", 0.9963, 0.4968, 0.9994], ["Si", 0.1663, 0.8326, 0.0004], ["Si", 0.9978, 0.0013, 0.9987], ["Si", 0.169, 0.3327, 0.9986], ["Si", 0.3318, 0.6664, 0.0009], ["Si", 0.3296, 0.1643, 0.0013], ["Si", 0.4975, 0.5043, 0.9986], ["Si", 0.6643, 0.8315, 0.9994], ["Si", 0.4993, 0.0004, 0.0012], ["Si", 0.6639, 0.3335, 0.0011], ["Si", 0.8359, 0.6679, 0.9983], ["Si", 0.8312, 0.1643, 0.9994], ["C", 0.1626, 0.6641, 0.0133], ["C", 0.332, 0.9983, 0.0141], ["C", 0.1637, 0.1654, 0.0134], ["C", 0.3316, 0.4999, 0.0136], ["C", 0.4996, 0.8338, 0.0138], ["C", 0.4977, 0.3353, 0.0129], ["C", 0.6677, 0.6661, 0.0123], ["C", 0.8311, 0.9991, 0.0128], ["C", 0.6667, 0.1671, 0.0134], ["C", 0.8322, 0.4998, 0.0131], ["C", 0.0004, 0.8352, 0.0124], ["C", 0.9996, 0.3317, 0.0119], ["Si", 0.1654, 0.6657, 0.0538], ["Si", 0.3326, 0.9991, 0.0542], ["Si", 0.1657, 0.1663, 0.0537], ["Si", 0.333, 0.4996, 0.0537], ["Si", 0.5002, 0.8334, 0.0539], ["Si", 0.4997, 0.3344, 0.0536], ["Si", 0.6669, 0.6662, 0.0532], ["Si", 0.833, 0.9999, 0.0534], ["Si", 0.667, 0.1665, 0.0539], ["Si", 0.8332, 0.5002, 0.0536], ["Si", 0.0001, 0.834, 0.0533], ["Si", 0.0002, 0.3331, 0.0532], ["C", 0.1667, 0.5, 0.0672], ["C", 0.3333, 0.8333, 0.0672], ["C", 0.1667, 1.0, 0.0672], ["C", 0.3333, 0.3333, 0.0672], ["C", 0.5, 0.6667, 0.0672], ["C", 0.5, 0.1667, 0.0672], ["C", 0.6667, 0.5, 0.0672], ["C", 0.8333, 0.8333, 0.0672], ["C", 0.6667, 1.0, 0.0672], ["C", 0.8333, 0.3333, 0.0672], ["C", 0.0, 0.6667, 0.0672], ["C", 0.0, 0.1667, 0.0672], ["Si", 0.1667, 0.5, 0.1077], ["Si", 0.3333, 0.8333, 0.1077], ["Si", 0.1667, 1.0, 0.1077], ["Si", 0.3333, 0.3333, 0.1077], ["Si", 0.5, 0.6667, 0.1077], ["Si", 0.5, 0.1667, 0.1077], ["Si", 0.6667, 0.5, 0.1077], ["Si", 0.8333, 0.8333, 0.1077], ["Si", 0.6667, 1.0, 0.1077], ["Si", 0.8333, 0.3333, 0.1077], ["Si", 0.0, 0.6667, 0.1077], ["Si", 0.0, 0.1667, 0.1077], ["C", 0.1667, 0.6667, 0.1212], ["C", 0.3333, 0.0, 0.1212], ["C", 0.1667, 0.1667, 0.1212], ["C", 0.3333, 0.5, 0.1212], ["C", 0.5, 0.8333, 0.1212], ["C", 0.5, 0.3333, 0.1212], ["C", 0.6667, 0.6667, 0.1212], ["C", 0.8333, 0.0, 0.1212], ["C", 0.6667, 0.1667, 0.1212], ["C", 0.8333, 0.5, 0.1212], ["C", 0.0, 0.8333, 0.1212], ["C", 0.0, 0.3333, 0.1212], ["Si", 0.1667, 0.6667, 0.1616], ["Si", 0.3333, 0.0, 0.1616], ["Si", 0.1667, 0.1667, 0.1616], ["Si", 0.3333, 0.5, 0.1616], ["Si", 0.5, 0.8333, 0.1616], ["Si", 0.5, 0.3333, 0.1616], ["Si", 0.6667, 0.6667, 0.1616], ["Si", 0.8333, 0.0, 0.1616], ["Si", 0.6667, 0.1667, 0.1616], ["Si", 0.8333, 0.5, 0.1616], ["Si", 0.0, 0.8333, 0.1616], ["Si", 0.0, 0.3333, 0.1616], ["C", 1.0, 0.5, 0.175], ["C", 0.1667, 0.8333, 0.175], ["C", 0.0, 0.0, 0.175], ["C", 0.1667, 0.3333, 0.175], ["C", 0.3333, 0.6667, 0.175], ["C", 0.3333, 0.1667, 0.175], ["C", 0.5, 0.5, 0.175], ["C", 0.6667, 0.8333, 0.175], ["C", 0.5, 1.0, 0.175], ["C", 0.6667, 0.3333, 0.175], ["C", 0.8333, 0.6667, 0.175], ["C", 0.8333, 0.1667, 0.175], ["Si", 1.0, 0.5, 0.2155], ["Si", 0.1667, 0.8333, 0.2155], ["Si", 0.0, 0.0, 0.2155], ["Si", 0.1667, 0.3333, 0.2155], ["Si", 0.3333, 0.6667, 0.2155], ["Si", 0.3333, 0.1667, 0.2155], ["Si", 0.5, 0.5, 0.2155], ["Si", 0.6667, 0.8333, 0.2155], ["Si", 0.5, 1.0, 0.2155], ["Si", 0.6667, 0.3333, 0.2155], ["Si", 0.8333, 0.6667, 0.2155], ["Si", 0.8333, 0.1667, 0.2155], ["C", 0.1667, 0.6667, 0.229], ["C", 0.3333, 0.0, 0.229], ["C", 0.1667, 0.1667, 0.229], ["C", 0.3333, 0.5, 0.229], ["C", 0.5, 0.8333, 0.229], ["C", 0.5, 0.3333, 0.229], ["C", 0.6667, 0.6667, 0.229], ["C", 0.8333, 0.0, 0.229], ["C", 0.6667, 0.1667, 0.229], ["C", 0.8333, 0.5, 0.229], ["C", 0.0, 0.8333, 0.229], ["C", 0.0, 0.3333, 0.229], ["H", 0.1667, 0.6667, 0.2519], ["H", 0.3333, 0.0, 0.2519], ["H", 0.1667, 0.1667, 0.2519], ["H", 0.3333, 0.5, 0.2519], ["H", 0.5, 0.8333, 0.2519], ["H", 0.5, 0.3333, 0.2519], ["H", 0.6667, 0.6667, 0.2519], ["H", 0.8333, 0.0, 0.2519], ["H", 0.6667, 0.1667, 0.2519], ["H", 0.8333, 0.5, 0.2519], ["H", 0.0, 0.8333, 0.2519], ["H", 0.0, 0.3333, 0.2519], ["Sn", 0.7725, 0.5967, 0.8882], ["O", 0.5092, 0.8021, 0.7835], ["O", 0.3321, 0.3677, 0.6685], ["Sn", 0.3598, 0.831, 0.9412], ["O", 0.5886, 0.5654, 0.7763], ["O", 0.1796, 0.53, 0.6761], ["O", 0.8583, 0.6547, 0.7426], ["O", 0.4946, 0.9972, 0.6216], ["O", 0.6623, 0.3453, 0.7497], ["Sn", 0.4804, 0.6418, 0.7522], ["O", 0.4601, 0.5421, 0.8289], ["O", 0.0139, 0.1999, 0.8513], ["Sn", 0.0985, 0.4832, 0.7697], ["Sn", 0.8732, 0.153, 0.8178], ["Sn", 0.1044, 0.3312, 0.8879], ["Sn", 0.7576, 0.5199, 0.775], ["O", 0.2925, 0.3491, 0.8688], ["O", 0.6797, 0.334, 0.6215], ["O", 0.9281, 0.2579, 0.9137], ["Al", 0.0796, 0.8048, 0.8719], ["Sn", 0.389, 0.6703, 0.8171], ["O", 0.6578, 0.3233, 0.9656], ["Sn", 0.678, 0.1688, 0.6479], ["O", 0.8337, 0.3177, 0.8391], ["O", 0.7408, 0.73, 0.8604], ["O", 0.0837, 0.1389, 0.9025], ["O", 0.6285, 0.3911, 0.8098], ["O", 0.6191, 0.6073, 0.9099], ["O", 0.1794, 0.8649, 0.6215], ["O", 0.8528, 0.6724, 0.9635], ["O", 0.1382, 0.6677, 0.747], ["O", 0.4528, 0.496, 0.7238], ["O", 0.835, 0.1755, 0.6222], ["Sn", 0.811, 0.3226, 0.9373], ["O", 0.9916, 0.0029, 0.9636], ["O", 0.1547, 0.3263, 0.6218], ["O", 0.3081, 0.525, 0.7782], ["O", 0.4288, 0.7262, 0.8602], ["O", 0.6545, 0.8388, 0.6211], ["Sn", 0.1363, 0.0594, 0.7019], ["O", 0.746, 0.9436, 0.836], ["O", 0.941, 0.6348, 0.8565], ["O", 0.057, 0.1161, 0.7366], ["O", 0.1741, 0.8244, 0.9644], ["O", 0.8283, 0.1641, 0.9632], ["O", 0.3539, 0.6871, 0.7173], ["O", 0.6144, 0.0122, 0.8826], ["Sn", 0.0061, 0.5195, 0.8345], ["O", 0.0521, 0.2886, 0.7908], ["Sn", 0.4368, 0.0163, 0.8732], ["Al", 0.2949, 0.6409, 0.892], ["O", 0.6729, 0.4709, 0.6703], ["Sn", 0.1718, 0.1402, 0.8557], ["O", 0.8887, 0.7135, 0.7987], ["O", 0.7637, 0.8975, 0.9127], ["O", 0.4774, 0.0242, 0.7433], ["O", 0.0458, 0.3844, 0.7331], ["O", 0.9456, 0.0162, 0.7999], ["Sn", 0.051, 0.7916, 0.756], ["O", 0.2677, 0.4812, 0.9129], ["O", 0.3566, 0.1653, 0.6215], ["O", 0.6606, 0.8302, 0.9649], ["Sn", 0.3667, 0.5362, 0.6911], ["Sn", 0.0466, 0.346, 0.6531], ["O", 0.4866, 0.5178, 0.9636], ["O", 0.3527, 0.2707, 0.7669], ["Sn", 0.7271, 0.9002, 0.6961], ["O", 0.3661, 0.9905, 0.9164], ["O", 0.0107, 0.6851, 0.6709], ["Sn", 0.4907, 0.816, 0.6456], ["Sn", 0.1981, 0.7242, 0.6995], ["Al", 0.6169, 0.7372, 0.933], ["Sn", 0.6437, 0.8514, 0.8745], ["O", 0.4944, 0.0068, 0.9656], ["O", 0.5131, 0.4906, 0.621], ["O", 0.9809, 0.4913, 0.9633], ["O", 0.1323, 0.5129, 0.8681], ["O", 0.7873, 0.0844, 0.7218], ["O", 0.8613, 0.505, 0.9144], ["O", 0.2509, 0.837, 0.8647], ["Sn", 0.634, 0.995, 0.7571], ["O", 0.9818, 0.9834, 0.6215], ["O", 0.4977, 0.1599, 0.6636], ["O", 0.1412, 0.8738, 0.7163], ["O", 0.5284, 0.1226, 0.8378], ["O", 0.1856, 0.6253, 0.8111], ["O", 0.3394, 0.855, 0.6676], ["Sn", 0.4432, 0.3969, 0.8018], ["O", 0.6191, 0.4041, 0.8685], ["O", 0.3442, 0.1849, 0.7093], ["O", 0.977, 0.7773, 0.9039], ["O", 0.1814, 0.3302, 0.9639], ["Al", 0.6535, 0.3016, 0.8396], ["O", 0.632, 0.2271, 0.9139], ["Sn", 0.0099, 0.6762, 0.9384], ["O", 0.8557, 0.3327, 0.6683], ["Al", 0.4397, 0.3373, 0.8841], ["O", 0.8577, 0.6709, 0.6227], ["O", 0.3228, 0.1573, 0.9668], ["O", 0.3373, 0.6677, 0.6215], ["Al", 0.9748, 0.2141, 0.7201], ["O", 0.0357, 0.2069, 0.6848], ["O", 0.4116, 0.3202, 0.9211], ["Sn", 0.9233, 0.075, 0.9322], ["Sn", 0.0021, 0.8505, 0.6477], ["O", 0.1891, 0.6912, 0.9163], ["O", 0.1862, 0.0103, 0.6644], ["O", 0.7387, 0.1307, 0.7871], ["Sn", 0.4857, 0.3438, 0.6505], ["O", 0.6469, 0.828, 0.736], ["O", 0.3476, 0.1479, 0.874], ["O", 0.9939, 0.489, 0.623], ["O", 0.9112, 0.903, 0.6848], ["Al", 0.334, 0.4117, 0.9411], ["Sn", 0.4646, 0.2038, 0.7415], ["Sn", 0.1345, 0.144, 0.7789], ["O", 0.5523, 0.7185, 0.6757], ["Al", 0.3349, 0.0046, 0.6456], ["O", 0.6511, 0.9927, 0.6687], ["Sn", 0.8611, 0.8385, 0.8255], ["Sn", 0.4692, 0.179, 0.9395], ["O", 0.9297, 0.4864, 0.7911], ["Sn", 0.85, 0.5102, 0.6506], ["O", 0.0466, 0.9265, 0.8504], ["O", 0.3338, 0.6711, 0.9664], ["O", 0.2567, 0.2111, 0.8164], ["O", 0.1692, 0.9768, 0.774], ["O", 0.4694, 0.7558, 0.915]]}, "definitions": "The barrier for holes is the channel's valence edge less the insulator's, and that for electrons is the insulator's conduction edge less the channel's. By our own rule, the glass's valence edge passes over one filled level for every 20 anions, which in oxides usually puts it 0.2 to 0.7 eV under the highest, and with nitrogen can put it further. Its conduction edge passes over up to as many empty levels that are spread over fewer than ten atoms.", "run_times": ["r²SCAN and HSE06 on the channel's crystal (8 atoms): 8 s on 16 vCPUs (Intel Xeon).", "melt, quench and vibrations of the glass with PET-MAD, 6 runs (116 atoms): 1,803 to 2,078 s each on 4 vCPUs (AMD EPYC).", "r²SCAN relaxation of the glass in the DFT code, 6 runs (116 atoms): 131 to 1,586 s each on 16 vCPUs (AMD EPYC, Intel Xeon).", "levels of the glass in the DFT code, once with HSE06 and twice with dielectric-dependent PBE0, 6 runs (116 atoms): 427 to 1,094 s each on 16 vCPUs (AMD EPYC, Intel Xeon).", "melt and quench of the insulator on the channel with PET-MAD, 10 runs (296 atoms): 557 to 1,936 s each on 16 vCPUs (AMD EPYC, Intel Xeon).", "r²SCAN relaxation of the stack in the DFT code, 10 runs (392 atoms): 195 to 640 s each on 16 vCPUs (AMD EPYC, Intel Xeon)."]}